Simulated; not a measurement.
{"formula": "C7H9NO3", "space_group": "P2_12_12_1", "property": "orbital make-up of the electronic states", "method": {"name": "r²SCAN+rVV10, with Löwdin's projections of the states", "program": "our DFT code", "known_error": "In our tests on 61 crystals, our DFT code and VASP agreed within 0.05 eV on a centre and 1 point on a share nine times in ten, but another choice of orbitals often changes a share by 10 to 60% of itself, and typically moves a centre by 0.1 eV, or by 0.3 for an early metal's d and 0.7 for a metal's p."}, "notes": ["Our DFT code projects the states on free atoms' orbitals, made orthogonal by Löwdin's method, and our own script averages over energy, so counts and shares are approximate.", "A shell's centre is the mean energy of the middle 80% of its filled states, over all its element's atoms, and its marks are the means around their 10% and 90% points. Its count includes its share of the bonds, so a formally empty shell has one too.", "What a shell has below the lowest energy that is counted, as in the 2s bands of N, O and F, is left out, so its count can be short.", "Energies are from the valence-band top, and states are counted down to −12 eV. A shell may have gaps between its marks, so its centre is a mean and needn't be a level. Weight in a distant band can pull a mark far out, and the centre too.", "The shares of the highest filled and the lowest empty state are means over any states that are degenerate with them. Those within 0.3 eV can differ, since a flatter band nearby can outweigh that state.", "The rest of the states lies in shells that aren't named, such as most elements' outer s, or in no orbital, as between the atoms.", "The remaining notes are on the crystal's structure and ground state.", "In a crystal of molecules, the gap in r²SCAN+rVV10 was typically 35 to 45% narrower than by G₀W₀ in our tests."], "values": {"filled_shells": {"C 2p": {"electrons_per_atom": 2.8, "centre_eV": -4.64, "lower_mark_eV": -9.2, "upper_mark_eV": -1.7}, "H 1s": {"electrons_per_atom": 0.7, "centre_eV": -5.06, "lower_mark_eV": -9.6, "upper_mark_eV": -2.0}, "O 2p": {"electrons_per_atom": 4.4, "centre_eV": -3.5, "lower_mark_eV": -8.2, "upper_mark_eV": -0.7}, "N 2p": {"electrons_per_atom": 1.8, "centre_eV": -7.93, "lower_mark_eV": -8.8, "upper_mark_eV": -6.3}}, "shares_within_0.3_eV_of_the_valence_band_top_percent": {"O 2p": 65, "C 2p": 27, "H 1s": 4, "the rest": 4}, "shares_within_0.3_eV_of_the_conduction_band_bottom_percent": {"O 2p": 49, "N 2p": 34, "C 2p": 12, "H 1s": 2, "the rest": 3}, "shares_of_the_highest_filled_state_percent": {"O 2p": 63, "C 2p": 28, "H 1s": 4, "the rest": 4}, "shares_of_the_lowest_empty_state_percent": {"O 2p": 49, "N 2p": 32, "C 2p": 14, "H 1s": 2, "the rest": 3}}, "structure": {"cell": {"a": 5.399, "b": 9.701, "c": 13.161}, "sites": [["C", "4a", 0.0492, 0.1442, 0.0794], ["C", "4a", 0.0925, 0.998, 0.7164], ["C", "4a", 0.0926, 0.841, 0.7063], ["C", "4a", 0.0915, 0.0142, 0.5216], ["C", "4a", 0.1388, 0.0038, 0.0528], ["C", "4a", 0.1572, 0.2141, 0.171], ["C", "4a", 0.1825, 0.0693, 0.6214], ["H", "4a", 0.0341, 0.4279, 0.9839], ["H", "4a", 0.0102, 0.9423, 0.0087], ["H", "4a", 0.0515, 0.3077, 0.8465], ["H", "4a", 0.0476, 0.7962, 0.7799], ["H", "4a", 0.0184, 0.1983, 0.2312], ["H", "4a", 0.0934, 0.5346, 0.7648], ["H", "4a", 0.1625, 0.3247, 0.1557], ["H", "4a", 0.2054, 0.1803, 0.6238], ["H", "4a", 0.2135, 0.0297, 0.7792], ["O", "4a", 0.1245, 0.6939, 0.4671], ["O", "4a", 0.1326, 0.5912, 0.1144], ["O", "4a", 0.1809, 0.215, 0.4336], ["N", "4a", 0.0457, 0.1141, 0.4415]], "relaxed_in": "r²SCAN+rVV10", "starting_structure": "a measured one from the Crystallography Open Database"}, "ground_state": {"method": "r²SCAN+rVV10", "program": "our DFT code", "energy_above_hull_meV_per_atom": 371, "magnetic_order": "none"}, "notes_on_the_results": {"notes": ["The remaining notes are on the crystal's structure and ground state.", "Its volume ends 6% smaller than in the measured structure from which it began. The calculation leaves out thermal and zero-point expansion."]}, "run_times": {"this_property": ["Our DFT code, r²SCAN+rVV10 single point with density of states (80 atoms, 45 k-points, 330-point k-mesh for the density of states): 10 min on 16 vCPUs (Intel Xeon)."]}}